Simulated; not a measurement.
{"material": "amorphous Mg₀.₆La₀.₄O₁.₂ on GaN", "family": "amorphous insulators on GaN and silicon carbide", "design": {"channel": "GaN", "host": "Mg", "guest": "La", "share": 0.4, "nitrogen": 0}, "what": "one periodic stack of amorphous Mg₀.₆La₀.₄O₁.₂ and GaN(0001), with two interfaces", "formula": "Ga120La20Mg30H18N120O69", "method": "Quenched from the melt with the learned potential PET-MAD, and partly relaxed in r²SCAN with the channel's inner planes held. The barriers use this stack's line-up, HSE06 edges for the channel, and dielectric-dependent PBE0 edges for the vibrating glass. The channel is two mirrored halves, whose backs are capped with hydrogen and face each other across a gap.", "check_against_measurements": {"summary": "Barriers for holes were compared with 18 photoemission values from three groups, mostly of simple oxides on GaN. A change of insulator within one group's values was 0.63 eV off, against 1.03 eV for predicting no change, but among the metal oxides alone it was hardly better than predicting no change. Barriers for electrons failed the same check (1.6 eV off, no better than no change), and oxynitrides, the interface's own dipole and the other properties are unchecked.", "properties": {"barrier for holes": {"bar": "missed, with an error in a change of 0.63 eV, where 0.5 was allowed and predicting no change gives 1.03", "least_change_taken_as_resolved": "0.65 eV"}}, "failed": {"barrier for electrons": "an error in a change of 1.63 eV, against a bar of 0.50 and 1.60 for predicting no change"}}, "known_limit": "Against 12 measured cases on GaN and SiC, ten of this method's conduction edges were within about 0.8 eV, as often high as low. MgO's was about 3 eV too low, and that of an oxide of Al and Ti 1.5 eV too high. So a change in the barrier for electrons between insulators was no better than predicting none.", "caveats": ["By our own rule, a cell is partly crystallised if its cations' strongest Bragg peak is over half a perfect crystal's. Glassy ones have 0.15 to 0.4 of it, and some lie between.", "The hybrid's gaps of these glasses can miss those of real films by about 2 eV either way. Silica's is 9.9 eV against a measured 8.9 (Afanas'ev and Stesmans, 2000), and MgO's barriers on GaN are 2.3 eV for holes and 0.1 for electrons, against a measured 1.2 and 2.8 (Supardan and colleagues, 2019)."], "why_null": "On GaN, this method put the conduction edge about 3 eV too low for MgO, and 1.5 eV too high for an oxide of Al and Ti, so it gives no barrier for electrons for insulators like those.", "against_photoemission": "This very pair wasn't compared. In the check's MgO on GaN, the insulator's conduction edge over the channel's valence edge is 2.91 eV below one group's measured value, and the barrier for holes is 1.12 eV above one group's measured value. This design may miss by another amount.", "quench_ps": 13.8, "partly_crystallised": false, "strongest_bragg_peak_of_the_cations": 0.191, "barriers_ev": {"electrons": null, "holes": 0.87}, "r2scan_gap_at_one_k_point_ev": 2.229, "largest_force_left_ev_angstrom": 0.309, "structure_from_learned_potential": {"lattice_angstrom": [[9.567, 5.524, 0.0], [-9.567, 5.524, 0.0], [0.0, 0.0, 46.804]], "sites_fractional": [["Ga", 0.9851, 0.4916, 0.602], ["Ga", 0.1634, 0.8315, 0.5915], ["Ga", 0.0018, 0.0028, 0.6001], ["Ga", 0.1658, 0.3372, 0.6007], ["Ga", 0.3388, 0.6671, 0.6004], ["Ga", 0.3297, 0.166, 0.5993], ["Ga", 0.4992, 0.5012, 0.6002], ["Ga", 0.667, 0.8312, 0.598], ["Ga", 0.4963, 0.9965, 0.5991], ["Ga", 0.6608, 0.3296, 0.6013], ["Ga", 0.8295, 0.6645, 0.5987], ["Ga", 0.829, 0.1669, 0.5996], ["N", 0.1622, 0.6613, 0.5885], ["N", 0.3309, 0.999, 0.5851], ["N", 0.1653, 0.1693, 0.586], ["N", 0.3312, 0.4996, 0.5858], ["N", 0.4996, 0.8325, 0.5853], ["N", 0.4971, 0.3325, 0.5862], ["N", 0.6644, 0.6649, 0.5849], ["N", 0.834, 0.0015, 0.5857], ["N", 0.6628, 0.1656, 0.5858], ["N", 0.8267, 0.4963, 0.5858], ["N", 0.9976, 0.8343, 0.5852], ["N", 0.9972, 0.334, 0.5867], ["Ga", 0.1661, 0.6632, 0.544], ["Ga", 0.3353, 0.0022, 0.5429], ["Ga", 0.1665, 0.1674, 0.5443], ["Ga", 0.3333, 0.4994, 0.5443], ["Ga", 0.5001, 0.8332, 0.5438], ["Ga", 0.5006, 0.334, 0.5445], ["Ga", 0.6657, 0.666, 0.5436], ["Ga", 0.8334, 0.0006, 0.5441], ["Ga", 0.6668, 0.1674, 0.5442], ["Ga", 0.8322, 0.4988, 0.5443], ["Ga", 0.9976, 0.8337, 0.5429], ["Ga", 0.9998, 0.3332, 0.5446], ["N", 0.0, 0.5, 0.5303], ["N", 0.1667, 0.8333, 0.5303], ["N", 0.0, 0.0, 0.5303], ["N", 0.1667, 0.3333, 0.5303], ["N", 0.3333, 0.6667, 0.5303], ["N", 0.3333, 0.1667, 0.5303], ["N", 0.5, 0.5, 0.5303], ["N", 0.6667, 0.8333, 0.5303], ["N", 0.5, 0.0, 0.5303], ["N", 0.6667, 0.3333, 0.5303], ["N", 0.8333, 0.6667, 0.5303], ["N", 0.8333, 0.1667, 0.5303], ["Ga", 0.0, 0.5, 0.4885], ["Ga", 0.1667, 0.8333, 0.4885], ["Ga", 0.0, 0.0, 0.4885], ["Ga", 0.1667, 0.3333, 0.4885], ["Ga", 0.3333, 0.6667, 0.4885], ["Ga", 0.3333, 0.1667, 0.4885], ["Ga", 0.5, 0.5, 0.4885], ["Ga", 0.6667, 0.8333, 0.4885], ["Ga", 0.5, 0.0, 0.4885], ["Ga", 0.6667, 0.3333, 0.4885], ["Ga", 0.8333, 0.6667, 0.4885], ["Ga", 0.8333, 0.1667, 0.4885], ["N", 0.1667, 0.6667, 0.4748], ["N", 0.3333, 1.0, 0.4748], ["N", 0.1667, 0.1667, 0.4748], ["N", 0.3333, 0.5, 0.4748], ["N", 0.5, 0.8333, 0.4748], ["N", 0.5, 0.3333, 0.4748], ["N", 0.6667, 0.6667, 0.4748], ["N", 0.8333, 1.0, 0.4748], ["N", 0.6667, 0.1667, 0.4748], ["N", 0.8333, 0.5, 0.4748], ["N", 0.0, 0.8333, 0.4748], ["N", 1.0, 0.3333, 0.4748], ["Ga", 0.1667, 0.6667, 0.433], ["Ga", 0.3333, 1.0, 0.433], ["Ga", 0.1667, 0.1667, 0.433], ["Ga", 0.3333, 0.5, 0.433], ["Ga", 0.5, 0.8333, 0.433], ["Ga", 0.5, 0.3333, 0.433], ["Ga", 0.6667, 0.6667, 0.433], ["Ga", 0.8333, 1.0, 0.433], ["Ga", 0.6667, 0.1667, 0.433], ["Ga", 0.8333, 0.5, 0.433], ["Ga", 0.0, 0.8333, 0.433], ["Ga", 1.0, 0.3333, 0.433], ["N", 0.0, 0.5, 0.4193], ["N", 0.1667, 0.8333, 0.4193], ["N", 0.0, 0.0, 0.4193], ["N", 0.1667, 0.3333, 0.4193], ["N", 0.3333, 0.6667, 0.4193], ["N", 0.3333, 0.1667, 0.4193], ["N", 0.5, 0.5, 0.4193], ["N", 0.6667, 0.8333, 0.4193], ["N", 0.5, 0.0, 0.4193], ["N", 0.6667, 0.3333, 0.4193], ["N", 0.8333, 0.6667, 0.4193], ["N", 0.8333, 0.1667, 0.4193], ["Ga", 0.0, 0.5, 0.3775], ["Ga", 0.1667, 0.8333, 0.3775], ["Ga", 0.0, 0.0, 0.3775], ["Ga", 0.1667, 0.3333, 0.3775], ["Ga", 0.3333, 0.6667, 0.3775], ["Ga", 0.3333, 0.1667, 0.3775], ["Ga", 0.5, 0.5, 0.3775], ["Ga", 0.6667, 0.8333, 0.3775], ["Ga", 0.5, 0.0, 0.3775], ["Ga", 0.6667, 0.3333, 0.3775], ["Ga", 0.8333, 0.6667, 0.3775], ["Ga", 0.8333, 0.1667, 0.3775], ["N", 0.1667, 0.6667, 0.3638], ["N", 0.3333, 1.0, 0.3638], ["N", 0.1667, 0.1667, 0.3638], ["N", 0.3333, 0.5, 0.3638], ["N", 0.5, 0.8333, 0.3638], ["N", 0.5, 0.3333, 0.3638], ["N", 0.6667, 0.6667, 0.3638], ["N", 0.8333, 1.0, 0.3638], ["N", 0.6667, 0.1667, 0.3638], ["N", 0.8333, 0.5, 0.3638], ["N", 0.0, 0.8333, 0.3638], ["N", 1.0, 0.3333, 0.3638], ["H", 0.3333, 1.0, 0.342], ["H", 0.1667, 0.1667, 0.342], ["H", 0.3333, 0.5, 0.342], ["H", 0.5, 0.8333, 0.342], ["H", 0.6667, 0.6667, 0.342], ["H", 0.6667, 0.1667, 0.342], ["H", 0.8333, 0.5, 0.342], ["H", 0.0, 0.8333, 0.342], ["H", 1.0, 0.3333, 0.342], ["Ga", 0.0043, 0.5045, 1.0], ["Ga", 0.1676, 0.8369, 0.0076], ["Ga", 0.0009, 0.0046, 0.9998], ["Ga", 0.1657, 0.3358, 0.0005], ["Ga", 0.3399, 0.6749, 0.9984], ["Ga", 0.332, 0.1729, 0.9988], ["Ga", 0.503, 0.5011, 0.0078], ["Ga", 0.6715, 0.8365, 0.9984], ["Ga", 0.5028, 0.003, 0.9979], ["Ga", 0.6743, 0.3377, 0.9974], ["Ga", 0.8358, 0.666, 0.0012], ["Ga", 0.8366, 0.1696, 0.0021], ["N", 0.1732, 0.6717, 0.0139], ["N", 0.3361, 0.0061, 0.0125], ["N", 0.1677, 0.1709, 0.0141], ["N", 0.3356, 0.5042, 0.0131], ["N", 0.5045, 0.8375, 0.013], ["N", 0.5036, 0.3336, 0.0135], ["N", 0.6688, 0.6695, 0.0142], ["N", 0.8345, 0.0, 0.0147], ["N", 0.6656, 0.1693, 0.0134], ["N", 0.8365, 0.501, 0.0142], ["N", 0.0009, 0.8366, 0.0148], ["N", 0.004, 0.3388, 0.0149], ["Ga", 0.1672, 0.6653, 0.0562], ["Ga", 0.3362, 0.0027, 0.0557], ["Ga", 0.1665, 0.1668, 0.0554], ["Ga", 0.3316, 0.5003, 0.056], ["Ga", 0.5012, 0.8344, 0.0547], ["Ga", 0.5011, 0.3314, 0.0559], ["Ga", 0.6687, 0.6695, 0.0564], ["Ga", 0.8334, 0.9999, 0.0557], ["Ga", 0.6664, 0.1672, 0.055], ["Ga", 0.8333, 0.4991, 0.0554], ["Ga", 0.9987, 0.8342, 0.0566], ["Ga", 0.0001, 0.3337, 0.0559], ["N", 0.0, 0.5, 0.0692], ["N", 0.1667, 0.8333, 0.0692], ["N", 0.0, 0.0, 0.0692], ["N", 0.1667, 0.3333, 0.0692], ["N", 0.3333, 0.6667, 0.0692], ["N", 0.3333, 0.1667, 0.0692], ["N", 0.5, 0.5, 0.0692], ["N", 0.6667, 0.8333, 0.0692], ["N", 0.5, 0.0, 0.0692], ["N", 0.6667, 0.3333, 0.0692], ["N", 0.8333, 0.6667, 0.0692], ["N", 0.8333, 0.1667, 0.0692], ["Ga", 0.0, 0.5, 0.111], ["Ga", 0.1667, 0.8333, 0.111], ["Ga", 0.0, 0.0, 0.111], ["Ga", 0.1667, 0.3333, 0.111], ["Ga", 0.3333, 0.6667, 0.111], ["Ga", 0.3333, 0.1667, 0.111], ["Ga", 0.5, 0.5, 0.111], ["Ga", 0.6667, 0.8333, 0.111], ["Ga", 0.5, 0.0, 0.111], ["Ga", 0.6667, 0.3333, 0.111], ["Ga", 0.8333, 0.6667, 0.111], ["Ga", 0.8333, 0.1667, 0.111], ["N", 0.1667, 0.6667, 0.1247], ["N", 0.3333, 1.0, 0.1247], ["N", 0.1667, 0.1667, 0.1247], ["N", 0.3333, 0.5, 0.1247], ["N", 0.5, 0.8333, 0.1247], ["N", 0.5, 0.3333, 0.1247], ["N", 0.6667, 0.6667, 0.1247], ["N", 0.8333, 1.0, 0.1247], ["N", 0.6667, 0.1667, 0.1247], ["N", 0.8333, 0.5, 0.1247], ["N", 0.0, 0.8333, 0.1247], ["N", 1.0, 0.3333, 0.1247], ["Ga", 0.1667, 0.6667, 0.1665], ["Ga", 0.3333, 1.0, 0.1665], ["Ga", 0.1667, 0.1667, 0.1665], ["Ga", 0.3333, 0.5, 0.1665], ["Ga", 0.5, 0.8333, 0.1665], ["Ga", 0.5, 0.3333, 0.1665], ["Ga", 0.6667, 0.6667, 0.1665], ["Ga", 0.8333, 1.0, 0.1665], ["Ga", 0.6667, 0.1667, 0.1665], ["Ga", 0.8333, 0.5, 0.1665], ["Ga", 0.0, 0.8333, 0.1665], ["Ga", 1.0, 0.3333, 0.1665], ["N", 0.0, 0.5, 0.1801], ["N", 0.1667, 0.8333, 0.1801], ["N", 0.0, 0.0, 0.1801], ["N", 0.1667, 0.3333, 0.1801], ["N", 0.3333, 0.6667, 0.1801], ["N", 0.3333, 0.1667, 0.1801], ["N", 0.5, 0.5, 0.1801], ["N", 0.6667, 0.8333, 0.1801], ["N", 0.5, 0.0, 0.1801], ["N", 0.6667, 0.3333, 0.1801], ["N", 0.8333, 0.6667, 0.1801], ["N", 0.8333, 0.1667, 0.1801], ["Ga", 0.0, 0.5, 0.222], ["Ga", 0.1667, 0.8333, 0.222], ["Ga", 0.0, 0.0, 0.222], ["Ga", 0.1667, 0.3333, 0.222], ["Ga", 0.3333, 0.6667, 0.222], ["Ga", 0.3333, 0.1667, 0.222], ["Ga", 0.5, 0.5, 0.222], ["Ga", 0.6667, 0.8333, 0.222], ["Ga", 0.5, 0.0, 0.222], ["Ga", 0.6667, 0.3333, 0.222], ["Ga", 0.8333, 0.6667, 0.222], ["Ga", 0.8333, 0.1667, 0.222], ["N", 0.1667, 0.6667, 0.2356], ["N", 0.3333, 1.0, 0.2356], ["N", 0.1667, 0.1667, 0.2356], ["N", 0.3333, 0.5, 0.2356], ["N", 0.5, 0.8333, 0.2356], ["N", 0.5, 0.3333, 0.2356], ["N", 0.6667, 0.6667, 0.2356], ["N", 0.8333, 1.0, 0.2356], ["N", 0.6667, 0.1667, 0.2356], ["N", 0.8333, 0.5, 0.2356], ["N", 0.0, 0.8333, 0.2356], ["N", 1.0, 0.3333, 0.2356], ["H", 0.3333, 1.0, 0.2574], ["H", 0.1667, 0.1667, 0.2574], ["H", 0.3333, 0.5, 0.2574], ["H", 0.5, 0.8333, 0.2574], ["H", 0.6667, 0.6667, 0.2574], ["H", 0.6667, 0.1667, 0.2574], ["H", 0.8333, 0.5, 0.2574], ["H", 0.0, 0.8333, 0.2574], ["H", 1.0, 0.3333, 0.2574], ["O", 0.5241, 0.152, 0.7574], ["La", 0.8459, 0.5666, 0.8038], ["Mg", 0.688, 0.0154, 0.9481], ["O", 0.3339, 0.1556, 0.6384], ["O", 0.0995, 0.5205, 0.8258], ["O", 0.5919, 0.2091, 0.8798], ["O", 0.0168, 0.2377, 0.7789], ["O", 0.7633, 0.5187, 0.8886], ["O", 0.5645, 0.9283, 0.851], ["O", 0.7825, 0.4702, 0.6992], ["O", 0.2277, 0.205, 0.7155], ["Mg", 0.8099, 0.1095, 0.7711], ["O", 0.8806, 0.2019, 0.8583], ["Mg", 0.4287, 0.506, 0.8761], ["O", 0.9465, 0.5079, 0.7659], ["O", 0.9282, 0.826, 0.9058], ["O", 0.601, 0.6182, 0.8556], ["O", 0.3526, 0.2563, 0.7858], ["O", 0.3209, 0.5626, 0.9012], ["Mg", 0.5927, 0.2591, 0.7955], ["La", 0.7343, 0.6252, 0.7268], ["O", 0.4913, 0.1663, 0.6955], ["O", 0.8434, 0.6759, 0.9631], ["O", 0.9527, 0.4828, 0.6415], ["La", 0.3843, 0.8134, 0.919], ["Mg", 0.8037, 0.6946, 0.8704], ["O", 0.354, 0.6732, 0.6396], ["Mg", 0.7305, 0.1223, 0.8281], ["O", 0.7877, 0.2713, 0.7957], ["Mg", 0.6064, 0.3884, 0.8666], ["O", 0.93, 0.364, 0.9087], ["O", 0.2772, 0.8125, 0.8145], ["O", 0.2603, 0.3609, 0.8502], ["Mg", 0.278, 0.6389, 0.8022], ["O", 0.1731, 0.0295, 0.8599], ["O", 0.9585, 0.148, 0.6934], ["La", 0.1598, 0.6186, 0.6655], ["Mg", 0.7616, 0.2133, 0.8895], ["O", 0.0746, 0.9797, 0.798], ["O", 0.6546, 0.3234, 0.6411], ["O", 0.9683, 0.7814, 0.7439], ["Mg", 0.6378, 0.8127, 0.774], ["O", 0.9649, 0.7134, 0.843], ["O", 0.2547, 0.9251, 0.7367], ["La", 0.0952, 0.4159, 0.8729], ["O", 0.047, 0.453, 0.7028], ["O", 0.3212, 0.9872, 0.9109], ["O", 0.159, 0.3331, 0.6405], ["O", 0.6897, 0.0276, 0.908], ["Mg", 0.9934, 0.1627, 0.6529], ["O", 0.0115, 0.003, 0.9612], ["La", 0.3396, 0.3251, 0.6658], ["Mg", 0.1525, 0.1712, 0.9438], ["Mg", 0.8429, 0.8339, 0.6528], ["Mg", 0.1274, 0.8848, 0.893], ["O", 0.634, 0.9424, 0.6906], ["O", 0.5027, 0.4898, 0.7], ["Mg", 0.2494, 0.2156, 0.8779], ["Mg", 0.0075, 0.4049, 0.7905], ["O", 0.1081, 0.2033, 0.9046], ["O", 0.7052, 0.9724, 0.8021], ["La", 0.0889, 0.9428, 0.7048], ["Mg", 0.3896, 0.6517, 0.7447], ["Mg", 0.7689, 0.3367, 0.7538], ["Mg", 0.8591, 0.8361, 0.9451], ["Mg", 0.1331, 0.701, 0.8432], ["O", 0.214, 0.5313, 0.7662], ["O", 0.825, 0.1602, 0.6397], ["O", 0.8254, 0.8222, 0.6942], ["O", 0.5448, 0.6254, 0.7542], ["O", 0.6769, 0.355, 0.9586], ["O", 0.6781, 0.8361, 0.6376], ["O", 0.465, 0.8416, 0.7636], ["O", 0.6625, 0.4342, 0.7651], ["O", 0.8362, 0.6746, 0.6373], ["La", 0.1067, 0.6616, 0.7345], ["O", 0.505, 0.9974, 0.9586], ["La", 0.4142, 0.0042, 0.8595], ["Mg", 0.4916, 0.1506, 0.6543], ["O", 0.0224, 0.511, 0.9617], ["La", 0.2991, 0.9969, 0.7825], ["La", 0.5159, 0.6859, 0.6737], ["O", 0.0026, 0.0027, 0.6396], ["Mg", 0.803, 0.9794, 0.7102], ["O", 0.7591, 0.7171, 0.7934], ["La", 0.8842, 0.0228, 0.889], ["La", 0.1591, 0.2123, 0.8097], ["Mg", 0.9146, 0.8759, 0.7725], ["La", 0.4915, 0.2086, 0.9282], ["O", 0.1993, 0.7505, 0.8824], ["O", 0.4754, 0.6981, 0.8104], ["O", 0.1632, 0.3416, 0.9605], ["Mg", 0.657, 0.9898, 0.6506], ["O", 0.4973, 0.9959, 0.6381], ["Mg", 0.6445, 0.806, 0.8376], ["O", 0.8045, 0.2035, 0.7335], ["Mg", 0.9859, 0.3331, 0.9462], ["Mg", 0.2965, 0.5035, 0.9398], ["Mg", 0.7874, 0.508, 0.6563], ["La", 0.086, 0.3001, 0.7298], ["La", 0.4562, 0.2908, 0.7322], ["O", 0.3278, 0.1985, 0.9604], ["O", 0.1001, 0.7604, 0.6896], ["La", 0.4857, 0.9761, 0.7217], ["O", 0.6327, 0.4063, 0.8247], ["O", 0.494, 0.5084, 0.6392], ["Mg", 0.0098, 0.9018, 0.8357], ["O", 0.8441, 0.1726, 0.9638], ["O", 0.3413, 0.6927, 0.7069], ["O", 0.8404, 0.8836, 0.8517], ["O", 0.3479, 0.6738, 0.9594], ["O", 0.4977, 0.0814, 0.8146], ["La", 0.8699, 0.5401, 0.9294], ["Mg", 0.4973, 0.8968, 0.8067], ["La", 0.82, 0.2892, 0.6853], ["O", 0.8105, 0.9456, 0.7508], ["O", 0.437, 0.3409, 0.892], ["O", 0.6943, 0.8481, 0.9595], ["La", 0.521, 0.5171, 0.8007]]}, "structure_after_r2scan": {"lattice_angstrom": [[9.567, 5.524, 0.0], [-9.567, 5.524, 0.0], [0.0, 0.0, 46.804]], "sites_fractional": [["Ga", 0.9906, 0.4951, 0.6013], ["Ga", 0.1664, 0.8331, 0.5922], ["Ga", 0.0041, 0.0032, 0.6005], ["Ga", 0.167, 0.3374, 0.6006], ["Ga", 0.3429, 0.6685, 0.6006], ["Ga", 0.3333, 0.1673, 0.5997], ["Ga", 0.5025, 0.5029, 0.6004], ["Ga", 0.6689, 0.8327, 0.598], ["Ga", 0.4996, 0.9987, 0.5988], ["Ga", 0.6661, 0.3335, 0.6011], ["Ga", 0.8324, 0.6658, 0.5986], ["Ga", 0.8314, 0.1682, 0.6003], ["N", 0.167, 0.6639, 0.5878], ["N", 0.3333, 0.0006, 0.5851], ["N", 0.1681, 0.1697, 0.5863], ["N", 0.3336, 0.5, 0.5859], ["N", 0.5022, 0.8343, 0.585], ["N", 0.5004, 0.3341, 0.5862], ["N", 0.6672, 0.6667, 0.5849], ["N", 0.8368, 0.0031, 0.5859], ["N", 0.6664, 0.168, 0.5857], ["N", 0.8308, 0.499, 0.5854], ["N", 0.0007, 0.8356, 0.5852], ["N", 0.999, 0.3344, 0.5865], ["Ga", 0.1667, 0.6637, 0.5442], ["Ga", 0.3353, 0.0022, 0.5432], ["Ga", 0.1669, 0.1675, 0.5446], ["Ga", 0.3334, 0.4994, 0.5445], ["Ga", 0.5004, 0.8334, 0.5439], ["Ga", 0.5009, 0.3342, 0.5447], ["Ga", 0.6659, 0.6661, 0.5438], ["Ga", 0.8339, 0.001, 0.5444], ["Ga", 0.6675, 0.1678, 0.5444], ["Ga", 0.8324, 0.4991, 0.5442], ["Ga", 0.9981, 0.8339, 0.5432], ["Ga", 0.9998, 0.333, 0.5447], ["N", 0.0, 0.5, 0.5303], ["N", 0.1667, 0.8333, 0.5303], ["N", 0.0, 0.0, 0.5303], ["N", 0.1667, 0.3333, 0.5303], ["N", 0.3333, 0.6667, 0.5303], ["N", 0.3333, 0.1667, 0.5303], ["N", 0.5, 0.5, 0.5303], ["N", 0.6667, 0.8333, 0.5303], ["N", 0.5, 0.0, 0.5303], ["N", 0.6667, 0.3333, 0.5303], ["N", 0.8333, 0.6667, 0.5303], ["N", 0.8333, 0.1667, 0.5303], ["Ga", 0.0, 0.5, 0.4885], ["Ga", 0.1667, 0.8333, 0.4885], ["Ga", 0.0, 0.0, 0.4885], ["Ga", 0.1667, 0.3333, 0.4885], ["Ga", 0.3333, 0.6667, 0.4885], ["Ga", 0.3333, 0.1667, 0.4885], ["Ga", 0.5, 0.5, 0.4885], ["Ga", 0.6667, 0.8333, 0.4885], ["Ga", 0.5, 0.0, 0.4885], ["Ga", 0.6667, 0.3333, 0.4885], ["Ga", 0.8333, 0.6667, 0.4885], ["Ga", 0.8333, 0.1667, 0.4885], ["N", 0.1667, 0.6667, 0.4748], ["N", 0.3333, 1.0, 0.4748], ["N", 0.1667, 0.1667, 0.4748], ["N", 0.3333, 0.5, 0.4748], ["N", 0.5, 0.8333, 0.4748], ["N", 0.5, 0.3333, 0.4748], ["N", 0.6667, 0.6667, 0.4748], ["N", 0.8333, 1.0, 0.4748], ["N", 0.6667, 0.1667, 0.4748], ["N", 0.8333, 0.5, 0.4748], ["N", 0.0, 0.8333, 0.4748], ["N", 1.0, 0.3333, 0.4748], ["Ga", 0.1667, 0.6667, 0.433], ["Ga", 0.3333, 1.0, 0.433], ["Ga", 0.1667, 0.1667, 0.433], ["Ga", 0.3333, 0.5, 0.433], ["Ga", 0.5, 0.8333, 0.433], ["Ga", 0.5, 0.3333, 0.433], ["Ga", 0.6667, 0.6667, 0.433], ["Ga", 0.8333, 1.0, 0.433], ["Ga", 0.6667, 0.1667, 0.433], ["Ga", 0.8333, 0.5, 0.433], ["Ga", 0.0, 0.8333, 0.433], ["Ga", 1.0, 0.3333, 0.433], ["N", 0.0, 0.5, 0.4193], ["N", 0.1667, 0.8333, 0.4193], ["N", 0.0, 0.0, 0.4193], ["N", 0.1667, 0.3333, 0.4193], ["N", 0.3333, 0.6667, 0.4193], ["N", 0.3333, 0.1667, 0.4193], ["N", 0.5, 0.5, 0.4193], ["N", 0.6667, 0.8333, 0.4193], ["N", 0.5, 0.0, 0.4193], ["N", 0.6667, 0.3333, 0.4193], ["N", 0.8333, 0.6667, 0.4193], ["N", 0.8333, 0.1667, 0.4193], ["Ga", 0.0, 0.5, 0.3775], ["Ga", 0.1667, 0.8333, 0.3775], ["Ga", 0.0, 0.0, 0.3775], ["Ga", 0.1667, 0.3333, 0.3775], ["Ga", 0.3333, 0.6667, 0.3775], ["Ga", 0.3333, 0.1667, 0.3775], ["Ga", 0.5, 0.5, 0.3775], ["Ga", 0.6667, 0.8333, 0.3775], ["Ga", 0.5, 0.0, 0.3775], ["Ga", 0.6667, 0.3333, 0.3775], ["Ga", 0.8333, 0.6667, 0.3775], ["Ga", 0.8333, 0.1667, 0.3775], ["N", 0.1667, 0.6667, 0.3638], ["N", 0.3333, 1.0, 0.3638], ["N", 0.1667, 0.1667, 0.3638], ["N", 0.3333, 0.5, 0.3638], ["N", 0.5, 0.8333, 0.3638], ["N", 0.5, 0.3333, 0.3638], ["N", 0.6667, 0.6667, 0.3638], ["N", 0.8333, 1.0, 0.3638], ["N", 0.6667, 0.1667, 0.3638], ["N", 0.8333, 0.5, 0.3638], ["N", 0.0, 0.8333, 0.3638], ["N", 1.0, 0.3333, 0.3638], ["H", 0.3333, 1.0, 0.342], ["H", 0.1667, 0.1667, 0.342], ["H", 0.3333, 0.5, 0.342], ["H", 0.5, 0.8333, 0.342], ["H", 0.6667, 0.6667, 0.342], ["H", 0.6667, 0.1667, 0.342], ["H", 0.8333, 0.5, 0.342], ["H", 0.0, 0.8333, 0.342], ["H", 1.0, 0.3333, 0.342], ["Ga", 0.0044, 0.499, 0.9984], ["Ga", 0.1665, 0.8345, 0.0066], ["Ga", 0.9998, 0.0004, 0.9998], ["Ga", 0.1639, 0.3319, 0.0005], ["Ga", 0.3411, 0.6759, 0.9968], ["Ga", 0.3315, 0.17, 0.9985], ["Ga", 0.5018, 0.4994, 0.0068], ["Ga", 0.6714, 0.8326, 0.9986], ["Ga", 0.5021, 0.0019, 0.9972], ["Ga", 0.6736, 0.3346, 0.9967], ["Ga", 0.8366, 0.6616, 0.0008], ["Ga", 0.8332, 0.1639, 0.0016], ["N", 0.1717, 0.6687, 0.013], ["N", 0.3352, 0.0034, 0.0126], ["N", 0.1672, 0.1678, 0.0141], ["N", 0.3344, 0.5032, 0.0125], ["N", 0.5048, 0.8364, 0.0126], ["N", 0.5032, 0.3323, 0.0131], ["N", 0.6695, 0.6658, 0.014], ["N", 0.8343, 0.9969, 0.0148], ["N", 0.6651, 0.1673, 0.0134], ["N", 0.8375, 0.4967, 0.0137], ["N", 0.0, 0.8333, 0.0149], ["N", 0.001, 0.3336, 0.0146], ["Ga", 0.167, 0.6649, 0.0554], ["Ga", 0.336, 0.0023, 0.0553], ["Ga", 0.1663, 0.1666, 0.0553], ["Ga", 0.3317, 0.5005, 0.0555], ["Ga", 0.5011, 0.8343, 0.0543], ["Ga", 0.5012, 0.3314, 0.0554], ["Ga", 0.6686, 0.6689, 0.056], ["Ga", 0.8334, 0.9997, 0.0555], ["Ga", 0.6663, 0.167, 0.0546], ["Ga", 0.8335, 0.4983, 0.0549], ["Ga", 0.9988, 0.8338, 0.0563], ["Ga", 0.9994, 0.3331, 0.0555], ["N", 0.0, 0.5, 0.0692], ["N", 0.1667, 0.8333, 0.0692], ["N", 0.0, 0.0, 0.0692], ["N", 0.1667, 0.3333, 0.0692], ["N", 0.3333, 0.6667, 0.0692], ["N", 0.3333, 0.1667, 0.0692], ["N", 0.5, 0.5, 0.0692], ["N", 0.6667, 0.8333, 0.0692], ["N", 0.5, 0.0, 0.0692], ["N", 0.6667, 0.3333, 0.0692], ["N", 0.8333, 0.6667, 0.0692], ["N", 0.8333, 0.1667, 0.0692], ["Ga", 0.0, 0.5, 0.111], ["Ga", 0.1667, 0.8333, 0.111], ["Ga", 0.0, 0.0, 0.111], ["Ga", 0.1667, 0.3333, 0.111], ["Ga", 0.3333, 0.6667, 0.111], ["Ga", 0.3333, 0.1667, 0.111], ["Ga", 0.5, 0.5, 0.111], ["Ga", 0.6667, 0.8333, 0.111], ["Ga", 0.5, 0.0, 0.111], ["Ga", 0.6667, 0.3333, 0.111], ["Ga", 0.8333, 0.6667, 0.111], ["Ga", 0.8333, 0.1667, 0.111], ["N", 0.1667, 0.6667, 0.1247], ["N", 0.3333, 1.0, 0.1247], ["N", 0.1667, 0.1667, 0.1247], ["N", 0.3333, 0.5, 0.1247], ["N", 0.5, 0.8333, 0.1247], ["N", 0.5, 0.3333, 0.1247], ["N", 0.6667, 0.6667, 0.1247], ["N", 0.8333, 1.0, 0.1247], ["N", 0.6667, 0.1667, 0.1247], ["N", 0.8333, 0.5, 0.1247], ["N", 0.0, 0.8333, 0.1247], ["N", 1.0, 0.3333, 0.1247], ["Ga", 0.1667, 0.6667, 0.1665], ["Ga", 0.3333, 1.0, 0.1665], ["Ga", 0.1667, 0.1667, 0.1665], ["Ga", 0.3333, 0.5, 0.1665], ["Ga", 0.5, 0.8333, 0.1665], ["Ga", 0.5, 0.3333, 0.1665], ["Ga", 0.6667, 0.6667, 0.1665], ["Ga", 0.8333, 1.0, 0.1665], ["Ga", 0.6667, 0.1667, 0.1665], ["Ga", 0.8333, 0.5, 0.1665], ["Ga", 0.0, 0.8333, 0.1665], ["Ga", 1.0, 0.3333, 0.1665], ["N", 0.0, 0.5, 0.1801], ["N", 0.1667, 0.8333, 0.1801], ["N", 0.0, 0.0, 0.1801], ["N", 0.1667, 0.3333, 0.1801], ["N", 0.3333, 0.6667, 0.1801], ["N", 0.3333, 0.1667, 0.1801], ["N", 0.5, 0.5, 0.1801], ["N", 0.6667, 0.8333, 0.1801], ["N", 0.5, 0.0, 0.1801], ["N", 0.6667, 0.3333, 0.1801], ["N", 0.8333, 0.6667, 0.1801], ["N", 0.8333, 0.1667, 0.1801], ["Ga", 0.0, 0.5, 0.222], ["Ga", 0.1667, 0.8333, 0.222], ["Ga", 0.0, 0.0, 0.222], ["Ga", 0.1667, 0.3333, 0.222], ["Ga", 0.3333, 0.6667, 0.222], ["Ga", 0.3333, 0.1667, 0.222], ["Ga", 0.5, 0.5, 0.222], ["Ga", 0.6667, 0.8333, 0.222], ["Ga", 0.5, 0.0, 0.222], ["Ga", 0.6667, 0.3333, 0.222], ["Ga", 0.8333, 0.6667, 0.222], ["Ga", 0.8333, 0.1667, 0.222], ["N", 0.1667, 0.6667, 0.2356], ["N", 0.3333, 1.0, 0.2356], ["N", 0.1667, 0.1667, 0.2356], ["N", 0.3333, 0.5, 0.2356], ["N", 0.5, 0.8333, 0.2356], ["N", 0.5, 0.3333, 0.2356], ["N", 0.6667, 0.6667, 0.2356], ["N", 0.8333, 1.0, 0.2356], ["N", 0.6667, 0.1667, 0.2356], ["N", 0.8333, 0.5, 0.2356], ["N", 0.0, 0.8333, 0.2356], ["N", 1.0, 0.3333, 0.2356], ["H", 0.3333, 1.0, 0.2574], ["H", 0.1667, 0.1667, 0.2574], ["H", 0.3333, 0.5, 0.2574], ["H", 0.5, 0.8333, 0.2574], ["H", 0.6667, 0.6667, 0.2574], ["H", 0.6667, 0.1667, 0.2574], ["H", 0.8333, 0.5, 0.2574], ["H", 0.0, 0.8333, 0.2574], ["H", 1.0, 0.3333, 0.2574], ["O", 0.5291, 0.1337, 0.757], ["La", 0.8304, 0.5336, 0.8065], ["Mg", 0.672, 0.9941, 0.9476], ["O", 0.3407, 0.159, 0.6389], ["O", 0.0774, 0.5124, 0.8242], ["O", 0.5819, 0.1896, 0.8784], ["O", 0.0056, 0.2176, 0.7807], ["O", 0.7344, 0.4972, 0.8912], ["O", 0.4775, 0.8613, 0.8591], ["O", 0.8191, 0.4913, 0.6994], ["O", 0.2253, 0.2088, 0.7095], ["Mg", 0.8, 0.0949, 0.7721], ["O", 0.8603, 0.1816, 0.8571], ["Mg", 0.3976, 0.4668, 0.8784], ["O", 0.9265, 0.4941, 0.7649], ["O", 0.9074, 0.8057, 0.9059], ["O", 0.5654, 0.5844, 0.8574], ["O", 0.3511, 0.2329, 0.7877], ["O", 0.2958, 0.5379, 0.9013], ["Mg", 0.5563, 0.2429, 0.7949], ["La", 0.7229, 0.6076, 0.7291], ["O", 0.5332, 0.1721, 0.695], ["O", 0.8531, 0.6676, 0.9629], ["O", 0.9664, 0.4943, 0.6402], ["La", 0.3769, 0.793, 0.9103], ["Mg", 0.7743, 0.6699, 0.8721], ["O", 0.3616, 0.6747, 0.6394], ["Mg", 0.7156, 0.1296, 0.8262], ["O", 0.7804, 0.2707, 0.7962], ["Mg", 0.5866, 0.3669, 0.8675], ["O", 0.9103, 0.3421, 0.908], ["O", 0.2566, 0.8056, 0.8179], ["O", 0.2309, 0.3339, 0.8514], ["Mg", 0.2574, 0.6385, 0.799], ["O", 0.1318, 0.0037, 0.8607], ["O", 0.9458, 0.1222, 0.694], ["La", 0.1699, 0.6104, 0.6658], ["Mg", 0.7461, 0.1887, 0.8893], ["O", 0.063, 0.9572, 0.7986], ["O", 0.6661, 0.3323, 0.6406], ["O", 0.9776, 0.7807, 0.7408], ["Mg", 0.6447, 0.7984, 0.7797], ["O", 0.9374, 0.6901, 0.8445], ["O", 0.2693, 0.9994, 0.7328], ["La", 0.0751, 0.4047, 0.8718], ["O", 0.0483, 0.4357, 0.7021], ["O", 0.3046, 0.9639, 0.9072], ["O", 0.156, 0.3318, 0.6404], ["O", 0.6761, 0.0019, 0.9071], ["Mg", 0.9923, 0.1599, 0.6542], ["O", 0.0104, 0.9911, 0.9614], ["La", 0.3401, 0.3295, 0.6654], ["Mg", 0.1488, 0.1617, 0.9442], ["Mg", 0.8397, 0.8326, 0.6529], ["Mg", 0.1003, 0.8549, 0.8938], ["O", 0.6253, 0.9409, 0.6917], ["O", 0.5129, 0.479, 0.7007], ["Mg", 0.2157, 0.1879, 0.8795], ["Mg", 0.9985, 0.3907, 0.7891], ["O", 0.0849, 0.1884, 0.9066], ["O", 0.6764, 0.9642, 0.8029], ["La", 0.0866, 0.9424, 0.7021], ["Mg", 0.3711, 0.6373, 0.7456], ["Mg", 0.7439, 0.3087, 0.7558], ["Mg", 0.8548, 0.8233, 0.9457], ["Mg", 0.1108, 0.6855, 0.845], ["O", 0.1931, 0.5049, 0.7654], ["O", 0.8246, 0.1578, 0.6403], ["O", 0.7928, 0.7982, 0.6936], ["O", 0.5346, 0.627, 0.7557], ["O", 0.6749, 0.346, 0.9579], ["O", 0.6788, 0.8377, 0.6374], ["O", 0.3641, 0.8036, 0.7637], ["O", 0.6377, 0.4133, 0.7647], ["O", 0.8432, 0.6786, 0.637], ["La", 0.0789, 0.6309, 0.7323], ["O", 0.5035, 0.0027, 0.9581], ["La", 0.3818, 0.0125, 0.858], ["Mg", 0.5036, 0.1598, 0.654], ["O", 0.0269, 0.4925, 0.9601], ["La", 0.2843, 0.968, 0.781], ["La", 0.5288, 0.6823, 0.6754], ["O", 0.0039, 0.0009, 0.64], ["Mg", 0.7881, 0.9619, 0.7119], ["O", 0.7586, 0.7001, 0.792], ["La", 0.8712, 0.0028, 0.8889], ["La", 0.1481, 0.1885, 0.8107], ["Mg", 0.9147, 0.859, 0.771], ["La", 0.4853, 0.186, 0.9287], ["O", 0.1423, 0.6954, 0.8863], ["O", 0.4599, 0.6889, 0.8098], ["O", 0.1543, 0.3276, 0.9609], ["Mg", 0.6539, 0.9869, 0.6515], ["O", 0.5007, 0.001, 0.6375], ["Mg", 0.588, 0.7673, 0.846], ["O", 0.813, 0.201, 0.735], ["Mg", 0.9712, 0.3059, 0.9444], ["Mg", 0.257, 0.5008, 0.9412], ["Mg", 0.8062, 0.5151, 0.6566], ["La", 0.0749, 0.281, 0.7304], ["La", 0.4398, 0.2575, 0.7318], ["O", 0.3253, 0.1882, 0.9599], ["O", 0.1498, 0.7844, 0.6902], ["La", 0.4517, 0.9487, 0.7188], ["O", 0.611, 0.3871, 0.8254], ["O", 0.5016, 0.5122, 0.6391], ["Mg", 0.969, 0.8717, 0.835], ["O", 0.8306, 0.1518, 0.9634], ["O", 0.3492, 0.6786, 0.7057], ["O", 0.7966, 0.8504, 0.8525], ["O", 0.3494, 0.679, 0.958], ["O", 0.4958, 0.0696, 0.8155], ["La", 0.8722, 0.5308, 0.9277], ["Mg", 0.4738, 0.8786, 0.8122], ["La", 0.8073, 0.277, 0.6878], ["O", 0.8011, 0.9303, 0.7528], ["O", 0.4082, 0.2977, 0.8903], ["O", 0.6911, 0.835, 0.9599], ["La", 0.5064, 0.5028, 0.801]]}, "definitions": "The barrier for holes is the channel's valence edge less the insulator's, and that for electrons is the insulator's conduction edge less the channel's. By our own rule, the glass's valence edge passes over one filled level for every 20 anions, which in oxides usually puts it 0.2 to 0.7 eV under the highest, and with nitrogen can put it further. Its conduction edge passes over up to as many empty levels that are spread over fewer than ten atoms.", "run_times": ["r²SCAN and HSE06 on the channel's crystal (4 atoms): 11 s on 16 vCPUs (Intel Xeon).", "melt, quench and vibrations of the glass with PET-MAD, 6 runs (110 atoms): 2,169 to 2,348 s each on 4 vCPUs (AMD EPYC).", "r²SCAN relaxation of the glass in the DFT code, 6 runs (110 atoms): 108 to 551 s each on 16 vCPUs (AMD EPYC).", "levels of the glass in the DFT code, once with HSE06 and twice with dielectric-dependent PBE0, 6 runs (110 atoms): 311 to 497 s each on 16 vCPUs (AMD EPYC).", "melt and quench of the insulator on the channel with PET-MAD, 10 runs (287 atoms): 1,175 to 1,809 s each on 16 vCPUs (AMD EPYC).", "r²SCAN relaxation of the stack in the DFT code, 10 runs (377 atoms): 331 to 1,487 s each on 16 vCPUs (AMD EPYC, Intel Xeon)."]}